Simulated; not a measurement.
{"formula": "Nb3Al", "space_group": "Pm-3n", "property": "sound speeds, the Debye temperature, and rough estimates of the thermal conductivity", "method": {"name": "Christoffel's equation for sound, starting from the crystal as relaxed in rev-vdW-DF2", "program": "VASP 6.6.1", "in_general": "The elastic constants, from strained cells in the ground state's own method, give the speeds and the Debye temperature. Cahill's model gives the conductivity of a glass, and Slack's formula a rough one for the crystal, with no scattering calculated and the anharmonicity guessed from Poisson's ratio. In our test on 51 measured crystals, with r²SCAN's elastic constants, Slack's was typically off by a factor of 2.6, either way. The ground state's own program gives the stresses. Our own scripts fit the elastic constants to them, and apply the published formulas."}, "structure": {"cell": {"a": 5.17}, "sites": [["Nb", "6c", 0.25, 0, 0.5], ["Al", "2a", 0, 0, 0]], "relaxed_in": "rev-vdW-DF2", "starting_structure": "a calculated one from the Materials Project"}, "values": {"longitudinal_sound_speed_of_a_polycrystal_in_km/s": null, "shear_sound_speed_of_a_polycrystal_in_km/s": null, "Debye_mean_of_the_sound_speeds_in_km/s": null, "highest_sound_speed_in_any_direction_in_km/s": null, "lowest_sound_speed_in_any_direction_in_km/s": null, "acoustic_impedance_of_a_polycrystal_in_MRayl": null, "Debye_temperature_from_the_elastic_constants_in_K": null, "least_lattice_thermal_conductivity_at_300_K_by_Cahill's_model_in_W/(m_K)": null, "lattice_thermal_conductivity_at_300_K_by_Slack's_formula_in_W/(m_K)": null}, "notes_on_the_results": {"notes": ["Sound, from the elastic constants by VASP's rev-vdW-DF2: not settled. Two cells with opposite strains lie on average 2.32 meV per atom lower than they would if their stress were linear in the strain, so the stresses give no reliable elastic constants. That happens where a strain of that size tips the atoms towards another arrangement."]}, "run_times": {"this_calculation": ["The learned potential PET-OMat, finite-difference Hessian to precondition DFT's relaxation, 3 runs (8 atoms): 1 to 11 s each on 4 vCPUs (AMD EPYC), summing to 23 s.", "VASP, rev-vdW-DF2 relaxation in a fixed cell for the elastic constants, 3 runs (8 atoms, 13×13×13 k-mesh): from 1.9 min (1 step) to 31 min (6 steps) on 16 vCPUs, summing to 55 min.", "VASP, rev-vdW-DF2 single point for the elastic constants (8 atoms, 13×13×13 k-mesh): 1.8 min on 16 vCPUs (Intel Xeon).", "Together these used 15 vCPU-hours."]}}